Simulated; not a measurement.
{"formula": "Ba2Pd4BiAs3", "space_group": "P-4m2", "property": "electric field gradients and quadrupole couplings", "method": {"name": "r²SCAN", "program": "dft", "known_error": "In our tests on 74 crystals, 83 quadrupole couplings of various elements lay typically 10% from the measured ones, and within 25% four times in five, though small ones can be far off."}, "notes": ["The gradients are for atoms at rest. Vzz is the tensor's principal value of largest size. A coupling is the size of eQVzz/h, for the isotope's tabulated quadrupole moment Q (Stone, IAEA, INDC(NDS)-0833, 2021, and for Bi arXiv:2503.19488). A site's number counts its element's sites in the structure's order. The gradients are calculated with harder PAW data than usual, which can change the gradients at elements other than Bi by about a tenth.", "Spin–orbit coupling is left out, which can move the gradients at and beside Bi. In our tests it moved some heavy elements' by next to nothing, and Bi's in Bi₂Se₃ by over half."], "caution": "Some of these results are doubtful; see the notes after them.", "structure": {"cell": {"a": 4.595, "c": 10.593}, "sites": [["Ba", "2g", 0, 0.5, 0.2374], ["Pd", "1a", 0, 0, 0], ["Pd", "1b", 0.5, 0.5, 0], ["Pd", "2g", 0, 0.5, 0.6401], ["Bi", "1c", 0.5, 0.5, 0.5], ["As", "1d", 0, 0, 0.5], ["As", "2g", 0, 0.5, 0.8818]], "relaxed_in": "r²SCAN", "starting_structure": "a calculated one from the Alexandria database"}, "values": {"sites": {"Ba": {"Vzz_1e21_V_per_m2": 2.25, "asymmetry": 0.21, "isotope": "137Ba", "quadrupole_coupling_size_MHz": 12.8, "highest_NQR_line_MHz": 6.47}, "Pd1": {"Vzz_1e21_V_per_m2": null}, "Pd2": {"Vzz_1e21_V_per_m2": null}, "Pd3": {"Vzz_1e21_V_per_m2": null}, "Bi": {"Vzz_1e21_V_per_m2": -63.9, "asymmetry": 0.0, "Vzz_axis": "along c", "isotope": "209Bi", "quadrupole_coupling_size_MHz": 652, "highest_NQR_line_MHz": 109}, "As1": {"Vzz_1e21_V_per_m2": -10.8, "asymmetry": 0.0, "isotope": "75As", "quadrupole_coupling_size_MHz": 81.5, "highest_NQR_line_MHz": 40.7}, "As2": {"Vzz_1e21_V_per_m2": 2.26, "asymmetry": 0.91, "isotope": "75As", "quadrupole_coupling_size_MHz": 17.0, "highest_NQR_line_MHz": 9.62}}}, "ground_state": {"method": "r²SCAN", "program": "dft", "energy_above_hull_meV_per_atom": 46, "magnetic_order": "none"}, "notes_on_the_results": {"notes": ["In 10²¹ V/m², Vzz comes out as +3.41 (asymmetry 0.00) at Pd1, +2.67 (asymmetry 0.00) at Pd2 and −3.78 (asymmetry 0.50) at Pd3. That isn't given as a value, since it's what is left of large parts that cancel, on which our codes have disagreed.", "By Löwdin's projections, Bi's p orbital along the axis of Vzz holds 1.22 electrons, and the two across it 0.95 each on average. These counts move charge from anions to cations, so they compare only between sites with like neighbours, and to about 0.03 electron. In our tests such counts followed large changes of a gradient, but not always those of about 10%.", "At Ba, As1 and As2, a coarser mesh of k-points may change the gradient by up to a quarter, or by 0.04 × 10²¹ V/m² where it is small.", "Where the asymmetry is near 1, Vzz's sign and axis say little."]}, "run_times": {"this_property": ["r²SCAN single point with electric field gradients (10 atoms, 1,800 k-points, 800 eV cutoff): 81 s on 16 vCPUs (AMD EPYC).", "r²SCAN single point with electric field gradients (10 atoms, 784 k-points, 800 eV cutoff): 2.9 min on 4 vCPUs (AMD EPYC).", "r²SCAN single point (10 atoms, 384 k-points): 53 s on 4 vCPUs (AMD EPYC).", "Together these used 37 vCPU-minutes."]}}